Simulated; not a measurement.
{"formula": "Ca2Ru2O7", "space_group": "Fd-3m", "property": "band gap and magnetic moments under pressure", "method": {"name": "r²SCAN, from cells of slightly less and more volume with the shape and atoms relaxed, at 0 K", "program": "dft", "known_error": "In our tests of r²SCAN on nine mostly stiff crystals without moments, the gap's dE/d ln V was on average 1.0 eV from the measured one and its dE/dP 7 meV per GPa, though a soft crystal's error per GPa can be many times that, and those tests say nothing of a magnet's slopes."}, "notes": ["The remaining notes are on the crystal's structure and ground state.", "A real form can lie above another if it is made at high pressure or temperature. DFT can also misrank two forms, as r²SCAN puts rutile above anatase, and hcp Co above bcc.", "r²SCAN can choose the wrong magnetic order, or give one to a crystal that really has none."], "caution": "Some of these results are doubtful; see the notes after them.", "structure": {"origin_choice": 2, "cell": {"a": 10.196}, "sites": [["Ca", "16c", 0, 0, 0], ["Ru", "16d", 0.5, 0.5, 0.5], ["O", "8a", 0.125, 0.125, 0.125], ["O", "48f", 0.4311, 0.125, 0.125]], "relaxed_in": "r²SCAN", "starting_structure": "a calculated one from the Materials Project"}, "values": {"gap_slope_with_pressure_meV_per_GPa": -2.3, "gap_slope_with_log_volume_eV": 0.39, "least_direct_gap_slope_with_log_volume_eV": 0.27, "log_moment_slope_with_log_volume": 0.29, "hydrostatic_bulk_modulus_GPa": 168}, "ground_state": {"method": "r²SCAN", "program": "dft", "energy_above_hull_meV_per_atom": 9, "band_gap_eV": 0.15, "magnetic_order": "antiferromagnetic"}, "notes_on_the_results": {"notes": ["With 1% less and more volume (steps of 0.01 in ln V), and the shape and atoms relaxed, in the same magnetic order, the pressure changes by +1.71 and −1.64 GPa, which is a bulk modulus of 168 GPa.", "The r²SCAN gap changes by −4 meV when squeezed and by +4 meV when stretched, so dE/d ln V is 0.39 eV and dE/dP is −2.3 meV per GPa.", "The least direct gap changes by −3 meV when squeezed and by +3 meV when stretched, so its dE/d ln V is 0.27 eV and its dE/dP is −1.6 meV per GPa.", "The integral of the spin density's size, which is 0.40 μB per atom, changes by −0.29% when squeezed and by +0.29% when stretched, so d ln m/d ln V is 0.29.", "A slope of under 1 eV in the volume is within the method's error, so even its sign is unsure.", "The remaining notes are on the crystal's structure and ground state.", "The crystal lies 9 meV per atom above another structure of this formula, one built by analogy with a form of Ca₂Os₂O₇, in space group Ima2.", "In its magnetic order, a distortion shifts atoms by up to 0.05 Å, which is averaged out in the structure that is given.", "Without a U, the gap in r²SCAN of a compound with moments on an open d shell can be several times too narrow.", "The ground state leaves out spin–orbit coupling, which is strong on Ru, and can change or remove the moments, and with them the order and any gap."]}, "run_times": {"this_property": ["r²SCAN relaxation in a fixed cell, 5 runs (44 atoms, 72 k-points, spin-polarised): from 96 s (1 step) to 3.9 min (5 steps) on 16 vCPUs (AMD EPYC), summing to 12 min.", "r²SCAN single point with band energies, 3 runs (44 atoms, 72 k-points, bands at 52 k-points, spin-polarised): 1.9 to 3.4 min each on 16 vCPUs (AMD EPYC), summing to 8.7 min.", "Together these used 5.6 vCPU-hours."]}}